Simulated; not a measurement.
{"material": "amorphous Ge₃₅Sb₁₆Se₄₉", "family": "selector and phase-change alloys", "design": {"base": "Se", "second": "Sb", "second_percent": 16, "third": "Ge", "third_percent": 35, "fourth": null, "fourth_percent": 0}, "nominal_atomic_percent": {"Ge": 35.0, "Sb": 16.0, "Se": 49.0}, "method": "One cell of this glass, which learned potentials quenched from the melt and DFT then relaxed. One cell's values scatter about the glass's. The melts were cooled under a load, which was chosen to bring six trial glasses near their measured densities. So fast a quench leaves more disorder than a real glass has, and the composition may really crystallise or unmix. VASP then calculated the cells in r²SCAN+rVV10 at one k-point, without spin. A cell counts as relaxed if no force is over 0.15 eV/Å. A learned potential proposes how the ions follow a strain or a field, and directions in which it slides are pinned. That can leave one cell's modulus a fifth too high. The moduli are Voigt's averages, an upper bound. Neighbours are counted within 0.4 Å of the sum of their covalent radii but not across four-membered rings, and their means are over the atoms. The mean bond length averages each kind of bond's median. The formation energy is from the elements' crystals and molecules, whose runs had their own cutoff and k-meshes, with no correction. The electrons' responses are plain r²SCAN's. The spectrum is of independent electrons on a finer mesh, with the empty bands raised by HSE06's shift. Tauc's line is fitted where α is 100,000 to 400,000 per cm. The index is at 1550 nm, from that spectrum alone. The index leaves out the defects' absorption, below the Tauc gap or under 0.25 eV in r²SCAN. A nearly gapless cell's index can be a fifth from the others'.", "check_against_measurements": {"summary": "Against measurements on chalcogenide films and glasses, this method's mean error, and its root-mean-square error in a change, were: density 3% low and 4% (32 cases, and 1 with no value); Young's modulus 14% low and 20% (32 cases); index 7% high and 11% (18 cases); dielectric constant κ 4% high and 24% (8 cases, and 2 with no value); Tauc gap 22% low and 29% (27 cases). Over amorphous materials of all sorts, they were 1% high and 2% for 50 bond lengths, and 1% high and 13% for 53 coordination numbers. Between like materials the Tauc gap did no better than predicting no change. There were too few cases to judge dielectric constant κ. No formation energy or thermal conductivity was compared.", "properties": {"density": {"bar": "met", "least_change_taken_as_resolved": "10%"}, "Young's modulus": {"bar": "missed, with an error in a change of 20%, against a bar of 13% and 44% for predicting no change", "least_change_taken_as_resolved": "22%"}, "refractive index": {"bar": "missed, with an error in a change of 11%, against a bar of 3.5% and 22% for predicting no change", "least_change_taken_as_resolved": "13%"}, "mean bond length": {"bar": "missed, with an error in a change of 2.7% among films, against a bar of 2% and 22% for predicting no change", "least_change_taken_as_resolved": "4%"}, "mean coordination number": {"bar": "missed, with an error in a change of 13% (15% among films), against a bar of 10% and 69% for predicting no change", "least_change_taken_as_resolved": "17%"}}, "failed": {"Tauc gap, between like materials": "an error in a change of 29%, against a bar of 9% and 24% for predicting no change"}}, "doubts": ["Its gap in r²SCAN is under 0.25 eV on the spectrum's finer mesh, and defect levels often inflate such a cell's ε∞, which here is 12.9."], "atoms_in_the_cell": {"Ge": 35, "Sb": 16, "Se": 49}, "density_g_per_cm3": 5.022, "youngs_modulus_gpa": 27.106, "mean_coordination": 2.88, "mean_bond_length_angstrom": 2.532, "formation_energy_ev_per_atom": -0.109, "static_dielectric_constant": 22.019, "refractive_index": 4.085, "tauc_gap_ev": 0.743, "bulk_modulus_gpa": 21.429, "shear_modulus_gpa": 10.513, "electronic_dielectric_constant": 12.88, "hse06_gap_between_levels_at_gamma_ev": 0.872, "failures": [], "structure_from_the_learned_potential": {"cubic_cell_side_angstrom": 14.011, "positions_angstrom": {"Ge": [[6.361, 9.044, 2.985], [7.376, 5.414, 10.923], [12.088, 10.232, 1.987], [1.794, 12.241, 5.371], [8.542, 8.699, 10.234], [5.254, 12.682, 0.06], [4.062, 3.365, 10.342], [12.182, 13.899, 5.375], [12.255, 6.9, 3.377], [4.969, 0.363, 10.965], [11.598, 13.632, 9.852], [11.883, 11.675, 12.879], [1.658, 8.812, 5.407], [12.53, 0.675, 7.747], [8.557, 8.837, 4.164], [6.851, 12.73, 2.745], [6.895, 2.451, 1.917], [0.756, 6.332, 6.818], [7.089, 3.229, 9.764], [0.655, 0.393, 4.587], [1.602, 6.562, 10.286], [4.484, 1.656, 2.369], [1.97, 3.784, 3.774], [4.677, 10.568, 4.769], [12.008, 2.601, 3.171], [13.796, 3.208, 4.954], [8.258, 8.154, 6.496], [3.802, 5.888, 2.221], [10.679, 9.5, 12.871], [6.567, 3.162, 13.462], [4.122, 10.784, 11.375], [9.7, 11.132, 4.392], [0.854, 2.596, 8.546], [8.788, 0.45, 7.8], [3.26, 10.58, 8.027]], "Sb": [[7.094, 10.296, 7.564], [0.908, 7.656, 13.985], [13.807, 5.571, 1.677], [9.575, 6.417, 3.66], [10.579, 13.923, 13.628], [12.837, 0.804, 1.351], [8.926, 4.322, 6.41], [7.655, 7.025, 1.502], [13.01, 8.853, 9.633], [1.928, 13.236, 12.804], [5.175, 6.766, 11.507], [9.901, 10.324, 8.581], [3.865, 5.832, 9.094], [11.476, 5.199, 0.021], [5.519, 2.409, 7.679], [12.987, 3.553, 12.112]], "Se": [[3.508, 2.094, 4.538], [6.142, 12.275, 11.663], [3.913, 12.525, 6.469], [3.137, 11.132, 13.788], [13.499, 6.186, 9.071], [0.885, 0.304, 7.91], [10.669, 8.592, 1.057], [12.52, 2.982, 8.465], [7.216, 2.569, 5.643], [4.037, 8.742, 6.377], [6.07, 5.273, 2.568], [0.337, 2.194, 13.827], [1.484, 8.948, 10.492], [4.547, 13.238, 2.942], [7.12, 10.778, 1.434], [10.833, 12.17, 2.486], [0.831, 13.529, 2.272], [7.894, 12.639, 4.885], [13.043, 11.902, 10.79], [1.768, 2.606, 10.722], [8.241, 4.818, 13.065], [2.377, 10.577, 3.647], [10.378, 3.38, 1.566], [10.459, 1.307, 4.468], [12.911, 9.173, 3.944], [11.288, 1.375, 11.579], [2.729, 12.645, 10.386], [13.641, 10.895, 0.311], [7.661, 0.22, 1.108], [2.763, 3.868, 1.448], [11.29, 11.762, 6.104], [1.247, 5.565, 12.457], [2.82, 5.979, 4.387], [3.379, 7.817, 0.95], [7.04, 6.08, 6.709], [8.368, 9.313, 12.511], [7.231, 1.649, 11.625], [4.511, 4.331, 12.669], [6.234, 8.999, 9.688], [12.044, 7.835, 11.825], [9.199, 6.432, 9.882], [12.777, 5.592, 5.479], [9.321, 13.009, 9.921], [6.374, 0.079, 8.366], [9.273, 2.862, 8.82], [1.961, 4.074, 7.063], [10.542, 8.067, 7.198], [3.889, 0.87, 13.411], [0.873, 10.688, 7.07]]}}, "structure_relaxed_by_dft": {"cubic_cell_side_angstrom": 14.034, "positions_angstrom": {"Ge": [[6.358, 8.943, 3.202], [7.512, 5.435, 11.048], [12.075, 10.174, 2.004], [1.863, 12.224, 5.401], [8.549, 8.745, 10.289], [5.257, 12.634, 13.988], [4.025, 3.527, 10.124], [12.275, 13.842, 5.325], [12.292, 6.765, 3.395], [4.802, 0.18, 10.8], [11.48, 13.679, 9.859], [11.688, 11.871, 12.978], [1.726, 8.815, 5.321], [12.521, 0.641, 7.735], [8.642, 8.92, 4.206], [6.646, 12.689, 2.832], [7.153, 2.317, 1.847], [0.649, 6.399, 6.814], [7.23, 3.32, 9.812], [0.786, 0.386, 4.633], [1.578, 6.685, 10.363], [4.73, 1.776, 2.731], [2.022, 3.553, 4.077], [4.751, 10.5, 4.729], [12.218, 2.446, 3.0], [13.734, 3.012, 5.001], [8.347, 8.396, 6.558], [3.814, 5.513, 2.2], [10.565, 9.634, 12.944], [6.592, 2.997, 13.404], [4.061, 10.662, 11.305], [9.731, 11.158, 4.439], [0.873, 2.617, 8.506], [8.66, 1.112, 7.09], [3.255, 10.579, 8.038]], "Sb": [[7.141, 10.503, 7.711], [0.978, 7.587, 0.1], [13.856, 5.432, 1.658], [9.527, 6.452, 3.677], [10.415, 0.18, 13.649], [12.944, 0.536, 1.246], [9.131, 4.858, 6.469], [7.469, 6.988, 1.593], [12.964, 8.954, 9.668], [1.886, 13.078, 12.892], [5.264, 6.724, 11.693], [9.884, 10.544, 8.751], [3.908, 6.092, 9.191], [11.525, 5.148, 14.025], [5.555, 2.882, 7.765], [12.838, 3.398, 12.007]], "Se": [[3.823, 2.177, 4.94], [6.086, 12.175, 11.516], [3.918, 12.545, 6.57], [3.228, 10.997, 13.807], [13.506, 6.286, 9.126], [0.881, 0.301, 7.971], [10.598, 8.584, 1.055], [12.566, 2.981, 8.411], [7.542, 2.925, 5.607], [4.076, 8.72, 6.368], [6.078, 5.044, 2.688], [0.26, 1.972, 13.572], [1.433, 9.059, 10.547], [4.27, 13.423, 2.758], [6.845, 10.679, 1.518], [10.805, 12.111, 2.51], [1.387, 14.015, 2.32], [7.844, 12.538, 4.991], [12.982, 12.094, 10.951], [1.83, 2.646, 10.682], [8.283, 4.683, 13.184], [2.424, 10.622, 3.599], [10.436, 3.754, 1.938], [10.593, 1.241, 4.388], [13.043, 9.04, 3.866], [10.965, 1.512, 11.446], [2.548, 12.495, 10.416], [13.528, 11.036, 0.33], [7.792, 14.017, 1.17], [2.851, 3.289, 1.678], [11.357, 11.717, 6.114], [1.167, 5.594, 12.468], [2.67, 5.895, 4.24], [3.527, 7.418, 0.843], [7.054, 6.362, 6.839], [8.26, 9.33, 12.568], [7.161, 1.558, 11.505], [4.536, 4.242, 12.543], [6.262, 8.85, 9.615], [12.075, 8.064, 11.938], [9.339, 6.492, 10.03], [12.725, 5.503, 5.489], [9.285, 12.872, 10.061], [6.376, 0.469, 7.947], [9.357, 3.059, 8.74], [1.986, 4.229, 7.135], [10.615, 8.072, 7.14], [3.866, 0.736, 13.206], [0.861, 10.624, 7.054]]}}, "run_times": ["melt and quench on a learned NEP in LAMMPS, and an anneal on PET-MAD-S 1.6, 6 runs (100 atoms): 1,960 to 2,029 s each on 4 vCPUs (AMD EPYC).", "r²SCAN+rVV10 relaxation in VASP, 6 runs (100 atoms): 425 to 1,549 s each on 16 vCPUs (AMD EPYC, Intel Xeon).", "r²SCAN response to a field in VASP, 4 runs (100 atoms): 2,397 to 3,799 s each on 16 vCPUs (AMD EPYC).", "r²SCAN+rVV10 force constants in VASP, 4 runs (100 atoms): 530 to 875 s each on 16 vCPUs (AMD EPYC).", "r²SCAN+rVV10 elastic constants in VASP, 6 runs (100 atoms): 882 to 1,385 s each on 16 vCPUs (AMD EPYC, Intel Xeon).", "HSE06 levels in VASP, 4 runs (100 atoms): 187 to 268 s each on 16 vCPUs (AMD EPYC).", "r²SCAN optical spectrum in VASP, 4 runs (100 atoms): 380 to 722 s each on 16 vCPUs (AMD EPYC)."]}